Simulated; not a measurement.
{"formula": "BaNi2S4", "space_group": "P2_1/m", "property": "electric field gradients and quadrupole couplings", "method": {"name": "r²SCAN", "program": "our DFT code", "known_error": "In our tests on 74 crystals, 83 quadrupole couplings of various elements lay typically 10% from the measured ones, and within 25% four times in five, though small ones can be far off."}, "notes": ["The gradients are for atoms at rest. Vzz is the tensor's principal value of largest size. A coupling is the size of eQVzz/h, for the isotope's tabulated quadrupole moment Q (Stone, IAEA, INDC(NDS)-0833, 2021). A site's number counts its element's sites in the structure's order."], "caution": "Some of these results are doubtful; see the notes after them.", "structure": {"cell": {"a": 6.495, "b": 6.515, "c": 7.145, "beta": 109.43}, "sites": [["Ba", "2e", 0.2825, 0.25, 0.4927], ["Ni", "2a", 0, 0, 0], ["Ni", "2e", 0.5125, 0.25, 0.0079], ["S", "2e", 0.0254, 0.25, 0.8004], ["S", "2e", 0.7909, 0.25, 0.5134], ["S", "4f", 0.3595, 0.0034, 0.1237]], "relaxed_in": "r²SCAN", "starting_structure": "a guess, made by putting other elements into another crystal's structure, and relaxing or resizing it with learned potentials"}, "values": {"sites": {"Ba": {"Vzz_1e21_V_per_m2": -3.48, "asymmetry": 0.95, "isotope": "137Ba", "quadrupole_coupling_size_MHz": 19.9, "highest_NQR_line_MHz": 11.3}, "Ni1": {"Vzz_1e21_V_per_m2": -9.89, "asymmetry": 0.27, "isotope": "61Ni", "quadrupole_coupling_size_MHz": 38.7, "highest_NQR_line_MHz": 19.6}, "Ni2": {"Vzz_1e21_V_per_m2": -9.43, "asymmetry": 0.1, "isotope": "61Ni", "quadrupole_coupling_size_MHz": 36.9, "highest_NQR_line_MHz": 18.5}, "S1": {"Vzz_1e21_V_per_m2": 18.6, "asymmetry": 0.52, "Vzz_axis": "towards a neighbouring S", "isotope": "33S", "quadrupole_coupling_size_MHz": 31.2, "highest_NQR_line_MHz": 16.3}, "S2": {"Vzz_1e21_V_per_m2": 24.7, "asymmetry": 0.07, "Vzz_axis": "towards a neighbouring S", "isotope": "33S", "quadrupole_coupling_size_MHz": 41.5, "highest_NQR_line_MHz": 20.8}, "S3": {"Vzz_1e21_V_per_m2": 5.3, "asymmetry": 0.77, "Vzz_axis": "at 56° to its shortest bond (to Ni)", "isotope": "33S", "quadrupole_coupling_size_MHz": 8.9, "highest_NQR_line_MHz": 4.87}}}, "ground_state": {"method": "r²SCAN", "program": "our DFT code", "energy_above_hull_meV_per_atom": 33, "magnetic_order": "none"}, "notes_on_the_results": {"notes": ["By Löwdin's projections, S1's p orbital along the axis of Vzz holds 1.12 electrons, and the two across it 1.61 each on average; S2's p orbital along the axis of Vzz holds 1.07 electrons, and the two across it 1.71 each on average; S3's p orbital along the axis of Vzz holds 1.48 electrons, and the two across it 1.59 each on average. These counts move charge from anions to cations, so they compare only between sites with like neighbours, and to about 0.03 electron. In our tests such counts followed large changes of a gradient, but not always those of about 10%.", "The gradient at Ni1 and Ni2 is less sure than the known error says. In our repeats of gradients over 0.3 × 10²¹ V/m² that passed our other checks, our DFT code's and VASP's sizes differed by over a quarter at 17 of 48 sites of Ni and 12 of 44 of Ir, against 4% of all others.", "Where the asymmetry is near 1, Vzz's sign and axis say little.", "The remaining notes are on the crystal's structure and ground state.", "At its size, the gap in r²SCAN is typically 20 to 40% too narrow, by our tests, and can be under half the real one."]}, "run_times": {"this_property": ["Our DFT code, r²SCAN single point with electric field gradients (14 atoms, 150 k-points): 9 s on 16 vCPUs (AMD EPYC).", "Our DFT code, r²SCAN single point (14 atoms, 150 k-points): 11 s on 16 vCPUs (AMD EPYC).", "Together these used 5.3 vCPU-minutes."]}}